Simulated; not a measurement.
{"formula": "SrRhRuO6", "space_group": "P312", "property": "lattice thermal conductivity", "of": {"temperature_K": 600}, "method": {"name": "the phonons' Boltzmann equation with three-phonon, four-phonon and isotope scattering but none by spins, and wave-like tunnelling between branches, on forces from r²SCAN", "program": "The DFT code, phono3py 4.13 and FourPhonon 1.3, with our own scripts for the force constants", "known_error": "In our test of r²SCAN near 300 K on 44 crystals that are bonded in three dimensions, it lay typically 13% above single crystals' measured values and 50% above polycrystals', and one in ten was off by a factor of 2. None of those was a metal or a magnet, or held hydrogen."}, "notes": ["The crystal is taken as perfectly ordered, and any mixing of its elements on one kind of site, as in a solid solution, would usually lower the conductivity, and greatly if their masses differ widely.", "The conductivity is a mean over directions, for the perfect lattice as it is at 0 K, whether or not that survives to this temperature.", "The force constants were fitted to the forces in 78 randomly displaced supercells, without the long-range forces of Born charges, for which the crystal's gap in r²SCAN is too narrow.", "The forces are those of the antiferromagnetic state that was calculated, at 0 K. Heat that the spins carry is left out, and so is their scattering of phonons. That scattering would lower the lattice's part, above all where the spins are disordered. In our test at 300 K, MnF₂, MnO and MnTe, and NiO and Fe₂O₃ with a U, came out at 0.7 to 1.4 times their measured conductivities, but Cr₂O₃ at 3.4 times.", "The strongest bonds set the cubic forces' share, which says little of a loosely held atom.", "The carriers' medians are weighted by the heat that each mode carries, and that of the free path needn't be the product of the other two. These medians follow whichever modes still carry the heat, so more scattering can raise them.", "The carriers' speed along a direction is only its part that way, and the figures that name no direction are of the mean.", "Branches are counted from the lowest at each wavevector.", "The phonons' mesh has 1,331 wavevectors, and a listed mode's share of the heat is that of all its equivalent wavevectors together. The modes nearest Γ also stand for the longer waves that the mesh misses, so their shares, and those of the lowest frequencies, depend on the mesh.", "Tunnelling between branches is in the conductivity, and is left out of the shares of the heat and of the medians.", "The heat capacity and the diffusivity too are the vibrations' alone.", "Wavevectors q are in the reciprocal axes of the conventional cell.", "The remaining notes are on the crystal's structure and ground state.", "The ground state leaves out spin–orbit coupling, which is strong on Rh and Ru, and can change or remove the moments, and with them the order and any gap.", "r²SCAN can choose the wrong magnetic order, or give one to a crystal that really has none."], "caution": "The crystal's structure or ground state is in some doubt; see the notes after the results.", "structure": {"cell": {"a": 5.214, "c": 5.233}, "sites": [["Sr", "1a", 0, 0, 0], ["Rh", "1d", "1/3", "2/3", 0.5], ["Ru", "1f", "2/3", "1/3", 0.5], ["O", "6l", 0.3868, 0.0049, 0.2975]], "relaxed_in": "r²SCAN", "starting_structure": "a calculated one from the Alexandria database"}, "values": {"conductivity_W_per_m_K": 2.8, "conductivity_by_axis_W_per_m_K": {"a": 3.5, "b": 3.5, "c": 1.5}, "isotopically_pure_conductivity_W_per_m_K": 2.8, "conductivity_in_100_nm_grains_W_per_m_K": 2.5, "conductivity_by_axis_within_one_100_nm_grain_W_per_m_K": {"a": 3.1, "b": 3.1, "c": 1.3}, "frequency_below_which_heat_is_carried_in_100_nm_grains_cm-1": {"50%": 75, "90%": 280}, "percent_of_heat_by_the_lowest_three_branches_in_100_nm_grains": 66, "lattice_thermal_diffusivity_mm2_per_s": 1.0, "isochoric_heat_capacity_MJ_per_m3_K": 2.81, "heat_carriers": {"median_free_path_nm": 6.3, "median_speed_km_per_s": 2.6, "median_lifetime_ps": 2.9, "percent_of_heat_capacity_that_carries_half_the_heat": 2.4}, "heat_carriers_along_the_best_direction": {"median_speed_km_per_s": 2.1, "median_lifetime_ps": 2.7, "percent_of_heat_capacity_that_carries_half_the_heat": 1.7}, "heat_carriers_along_the_worst_direction": {"median_speed_km_per_s": 1.7, "median_lifetime_ps": 4.3, "percent_of_heat_capacity_that_carries_half_the_heat": 0.54}, "frequency_below_which_heat_is_carried_cm-1": {"50%": 68, "90%": 266}, "percent_of_heat_by_frequency_cm-1": {"0 to 50": 33, "50 to 100": 37, "100 to 150": 9, "150 to 200": 10, "200 to 250": 1, "250 to 300": 5, "300 to 350": 3, "over 350": 3}, "percent_of_heat_by_branch": {"1": 21, "2": 22, "3": 27, "4": 2, "5": 1, "6": 7, "7 to 27": 20}, "modes_that_carry_the_most_heat": [{"branch": 3, "at": "q = (1/11, 0, 0)", "equivalent_wavevectors": 6, "frequency_cm-1": 43, "speed_km_per_s": 6.2, "lifetime_ps": 16, "percent_of_heat": 7.6}, {"branch": 3, "at": "q = (1/11, 0, 1/11)", "equivalent_wavevectors": 12, "frequency_cm-1": 49, "speed_km_per_s": 5.8, "lifetime_ps": 6.8, "percent_of_heat": 4.5}, {"branch": 2, "at": "q = (1/11, 0, 1/11)", "equivalent_wavevectors": 12, "frequency_cm-1": 26, "speed_km_per_s": 2.8, "lifetime_ps": 13, "percent_of_heat": 2.1}, {"branch": 3, "at": "q = (0, 0, 1/11)", "equivalent_wavevectors": 2, "frequency_cm-1": 24, "speed_km_per_s": 4.1, "lifetime_ps": 34, "percent_of_heat": 2.1}, {"branch": 1, "at": "q = (1/11, 0, 1/11)", "equivalent_wavevectors": 12, "frequency_cm-1": 23, "speed_km_per_s": 2.9, "lifetime_ps": 12, "percent_of_heat": 2.0}, {"branch": 3, "at": "q = (1/11, 0, 2/11)", "equivalent_wavevectors": 12, "frequency_cm-1": 61, "speed_km_per_s": 4.7, "lifetime_ps": 4.1, "percent_of_heat": 1.4}, {"branch": 3, "at": "q = (1/11, 1/11, 0)", "equivalent_wavevectors": 6, "frequency_cm-1": 72, "speed_km_per_s": 5.6, "lifetime_ps": 4.4, "percent_of_heat": 1.2}, {"branch": 3, "at": "q = (2/11, 0, 1/11)", "equivalent_wavevectors": 12, "frequency_cm-1": 84, "speed_km_per_s": 5.0, "lifetime_ps": 3.0, "percent_of_heat": 1.2}], "heat_capacity_weighted_anharmonic_linewidth_percent_of_frequency": 4.0, "cubic_forces_at_classical_thermal_displacements_percent_of_harmonic": 24, "four_phonon_percent_of_heat_carrying_phonons_scattering": 12, "tunnelling_percent_of_conductivity": 15}, "ground_state": {"method": "r²SCAN", "program": "dft", "energy_above_hull_meV_per_atom": 28, "magnetic_order": "antiferromagnetic"}, "notes_on_the_results": {"notes": ["The conductivity would be 12% higher without four-phonon scattering, and unchanged in the relaxation-time approximation.", "Our own correction for the longest sound waves, which phono3py's mesh samples poorly, gives 8% of the conductivity.", "The grains' walls are taken to scatter every phonon. The conductivity in grains includes 0.42 W/(m K) of tunnelling, which was calculated again with the walls' scattering added to the modes' widths. The values by axis within one grain include tunnelling.", "Tunnelling isn't calculated again for the mean values without four-phonon scattering and with one isotope of each element, but is held at 0.42 W/(m K).", "By the fitted force constants, the lowest optical mode at Γ is 122 cm⁻¹, moving the atoms mostly along c, with 61% of its kinetic energy on Sr and 31% on O; and the lowest mode of the waves that double the cell, at L, is 39 cm⁻¹, moving the atoms mostly perpendicular to c, with 36% of its kinetic energy on Sr, 22% on O, 21% on Ru and 21% on Rh. Under 40 cm⁻¹ the fit can be off by tens of cm⁻¹, and can hide a weak instability. A mode can be low because its atoms are heavy, so these shares needn't show which atom is held most loosely.", "A separate calculation of its harmonic spectrum, by frozen waves, found no imaginary mode at its own wavevectors.", "The remaining notes are on the crystal's structure and ground state.", "Without a U, the gap in r²SCAN of a compound with moments on an open d shell can be several times too narrow."]}, "run_times": {"this_property": ["Drawing of randomly displaced supercells: 2 s on 4 vCPUs (AMD EPYC).", "r²SCAN single point, 82 runs (spin-polarised): from 45 s (54 atoms, 3×3×3 k-mesh) to 3.9 min (90 atoms, 36 k-points) on 16 vCPUs (AMD EPYC), summing to 2.5 h.", "phono3py and FourPhonon, phonon Boltzmann transport with three-phonon scattering and randomly sampled four-phonon processes, after a fit of force constants to given forces (9 atoms, 1,331 three-phonon q-points): 5.3 min on 16 vCPUs (AMD EPYC).", "Together these used 41 vCPU-hours."]}}